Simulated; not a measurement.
{"material": "amorphous SiO₂/largely crystalline HfO₂ with an oxide layer of 75% Ti and 25% Ga", "family": "dipole layers between amorphous silica and largely crystalline hafnia", "design": {"dopant": "Ga", "codopant": "Ti", "share": 75}, "added_cations_1e14_per_cm2": {"Ga": 1.81, "Ti": 5.44}, "method": "Learned potentials made this structure. NEP89 quenched the two films, and PET-MAD relaxed them, and then, with every mass set to 25 u, melted the middle of the stack at 5000 K, held it at 3200 K for 4.5 ps, cooled it to 1400 K in 9 ps and then to 100 K, and relaxed it. r²SCAN at 500 eV (PAW, Γ point, dipole correction) then relaxed it for up to 12 steps, towards 0.12 eV/Å. Atoms tagged 0 stayed where the potentials put them, and those tagged 2 moved as one body. The undoped stacks' and crystalline oxides' values were calculated beforehand in the DFT code, with the same PAW files. A threshold shift is the vacuum step of a blank, which is the same stack with a layer of HfO₂, less this stack's.", "check_against_measurements": "This method missed its check: for six elements, differences between mean shifts were 0.32 V off, where 0.25 was allowed and predicting no change gives 0.44. That supports a large change's direction, and not its size. The other quantities are unchecked. No measured shift was compared for Ga. Measured with Ti alone, in other stacks: about +0.25 V for 1 nm of its oxide (Maeng et al., Applied Physics Letters 96, 082905, 2010).", "limits": "There is no silicon channel, gate metal or fixed charge, and the layer was put at the interface by hand. The potentials have no explicit long-range electrostatics. PET-MAD's energies favour large dipoles more than r²SCAN's do, so it probably exaggerates differences between layers. The slab's free faces can set its gap. The melt's height is fixed by an assumed volume for each oxide, which the added thickness mostly repeats.", "note": "This is one small glass. Its step scatters from glass to glass by 0.6 to 1.2 V, depending on the layer, so only the mean of many is a prediction. A state's shares are as the DFT code divides it among the atoms, and another division would give other shares.", "zero_of_the_shifts": "The blank only adds HfO₂ to HfO₂, which should shift nothing, yet its vacuum step lies 0.26 ± 0.05 V from that of the stack with no layer, for an unknown cause. So the zero of these shifts is unsure by about that much, and those from the blank were mostly more negative than the measured ones.", "threshold_shift_of_all_cells_V": {"mean": 0.003, "standard_error": 0.065, "cells": 126, "mean_from_the_stack_with_no_layer": 0.259}, "r2SCAN": {"vacuum_step_hafnia_less_silica_eV": -1.482, "slab_gap_eV": 3.401, "highest_filled_state_shares": {"O": 0.95, "Si": 0.0, "Hf": 0.04, "Ti": 0.0, "Ga": 0.01}, "lowest_empty_state_shares": {"O": 0.25, "Si": 0.0, "Hf": 0.06, "Ti": 0.69, "Ga": 0.0}, "threshold_shift_V": 0.935, "largest_force_left_eV_per_angstrom": 0.084, "dopants": {"Ga": {"effective_coordination_number": 3.91, "oxygen_bond_angstrom": 1.856, "share_of_its_oxygens_on_Si": 0.0, "share_of_its_oxygens_on_Hf": 0.57}, "Ti": {"effective_coordination_number": 4.58, "oxygen_bond_angstrom": 1.877, "share_of_its_oxygens_on_Si": 0.33, "share_of_its_oxygens_on_Hf": 0.56}}, "Si_O_Si_bridges": 43, "oxygens_on_one_Si": 10, "O_O_bonds": 0}, "structure_from_the_learned_potentials": {"cell_angstrom": [10.5, 10.5, 29.0], "elements": "O O Si Si O O O O O Si O O O Si Si Si O O Si O Si O O Si O Si O Si O O O O O O O Si Si O Si O Si Si Si O O O Si Si O Si O O O O Si O O Si O O O O O O Si O O O O O Si O Hf O O O O Hf Hf Hf O O O O O Hf O Hf O Hf O O O O Hf Hf O O Hf O O O Hf Hf Hf O O O O Hf O O Hf O O Hf Hf O O O O O O O O Hf O Hf O O O O Hf O O O Hf Hf O Hf O O Hf O O Ti O Ti Ti O O O Ti Ti O O Ga O O O O O O O Ga Ti O", "tags": "01011100010100111110101100111011011000000010000101000001101110110101001122121222111121212111222212121112122211222112112212211112111212212221121211111111111111111111111", "positions_angstrom": [[4.548, 9.423, 6.311], [9.877, 3.288, 9.449], [1.286, 8.733, 8.92], [0.097, 1.852, 9.873], [3.559, 9.438, 14.912], [3.63, 0.564, 10.455], [8.358, 1.677, 8.481], [8.595, 7.397, 7.774], [8.01, 4.345, 7.586], [4.439, 6.717, 10.231], [7.079, 8.586, 5.821], [9.47, 0.869, 10.542], [4.397, 6.359, 8.698], [4.321, 5.8, 7.201], [5.99, 8.749, 11.661], [3.836, 10.028, 13.434], [8.794, 8.192, 10.283], [9.171, 9.185, 12.662], [9.653, 5.226, 11.387], [0.946, 1.65, 8.463], [9.372, 7.146, 9.19], [2.76, 8.645, 8.232], [5.963, 1.4, 9.711], [4.682, 4.267, 11.791], [8.089, 6.135, 5.595], [7.242, 4.876, 6.242], [7.031, 7.611, 12.22], [4.399, 1.817, 9.785], [6.915, 10.044, 11.471], [6.336, 0.711, 5.339], [5.216, 8.123, 10.366], [2.885, 6.615, 10.717], [6.229, 2.314, 7.378], [6.217, 2.312, 15.166], [3.245, 4.674, 12.462], [0.662, 1.818, 6.852], [0.393, 9.435, 6.245], [3.767, 2.085, 8.313], [6.037, 2.273, 5.781], [2.039, 2.406, 6.276], [8.977, 3.139, 8.05], [6.831, 1.205, 8.379], [2.169, 0.301, 11.09], [0.237, 0.528, 5.946], [6.647, 10.227, 7.758], [4.456, 2.57, 5.64], [3.451, 2.866, 6.895], [8.6, 7.888, 11.888], [1.895, 8.942, 5.803], [2.144, 5.723, 11.859], [9.952, 2.892, 6.767], [6.951, 3.549, 5.269], [3.434, 4.455, 7.178], [9.718, 8.455, 5.652], [8.378, 7.651, 6.187], [4.322, 3.109, 10.729], [1.311, 1.682, 10.967], [3.227, 8.516, 6.658], [0.049, 5.58, 14.906], [7.288, 1.46, 13.182], [2.413, 10.397, 12.672], [3.613, 6.975, 6.331], [5.835, 3.888, 12.85], [5.256, 5.566, 11.018], [6.135, 9.835, 6.26], [9.146, 5.693, 9.892], [0.512, 7.299, 9.096], [8.725, 4.05, 12.04], [0.296, 9.447, 7.858], [5.799, 5.492, 6.635], [6.135, 0.958, 14.267], [1.443, 9.573, 10.301], [1.427, 0.2, 22.201], [5.261, 8.954, 21.722], [6.98, 7.166, 20.152], [0.058, 0.204, 23.674], [0.623, 8.63, 17.262], [9.264, 1.95, 23.301], [1.426, 7.2, 22.2], [9.264, 8.948, 23.304], [1.826, 0.338, 16.383], [3.754, 0.434, 20.051], [9.4, 3.661, 17.009], [0.822, 8.909, 14.713], [5.307, 7.203, 23.68], [4.115, 5.716, 16.408], [8.118, 0.2, 23.73], [3.442, 5.2, 19.961], [2.538, 1.95, 21.918], [8.567, 5.887, 19.641], [1.506, 4.21, 17.105], [1.056, 2.433, 15.146], [0.059, 7.203, 23.675], [8.118, 3.7, 23.728], [4.011, 8.949, 23.305], [6.675, 7.2, 22.206], [6.681, 2.104, 18.037], [0.011, 5.456, 21.717], [5.638, 8.941, 16.713], [7.786, 1.95, 21.918], [1.448, 9.684, 19.43], [8.047, 4.32, 14.757], [5.078, 1.819, 19.556], [1.426, 3.7, 22.2], [3.569, 9.089, 19.669], [8.118, 7.199, 23.731], [5.307, 0.202, 23.679], [7.787, 5.451, 21.917], [9.067, 0.294, 19.117], [0.203, 0.171, 17.966], [7.789, 8.949, 21.918], [5.307, 3.702, 23.68], [4.01, 5.45, 23.306], [5.439, 8.99, 18.852], [5.34, 7.178, 15.982], [4.011, 1.949, 23.307], [2.387, 2.343, 16.78], [6.674, 3.381, 20.188], [0.012, 8.954, 21.718], [5.26, 5.455, 21.723], [2.439, 6.933, 15.739], [0.058, 3.701, 23.673], [2.866, 3.701, 23.728], [1.81, 6.815, 12.99], [2.299, 7.197, 20.1], [8.086, 2.094, 19.533], [4.161, 3.532, 19.409], [6.676, 0.199, 22.207], [1.686, 4.106, 20.01], [4.192, 1.617, 17.527], [9.267, 3.746, 19.632], [2.866, 0.2, 23.729], [0.641, 7.764, 19.006], [0.011, 1.955, 21.716], [2.54, 8.95, 21.914], [6.732, 0.438, 20.116], [9.263, 5.45, 23.302], [6.675, 3.7, 22.206], [5.26, 1.955, 21.722], [0.304, 0.47, 14.737], [9.27, 7.876, 19.573], [2.865, 7.2, 23.728], [7.482, 9.047, 19.331], [2.538, 5.45, 21.916], [0.773, 4.959, 11.418], [8.601, 0.34, 12.058], [5.974, 4.562, 16.753], [5.454, 2.815, 16.692], [1.004, 7.035, 14.542], [3.815, 6.057, 18.261], [0.047, 5.822, 18.749], [4.67, 0.92, 13.544], [2.296, 8.954, 16.178], [7.531, 3.449, 13.327], [7.924, 5.892, 17.881], [3.798, 3.661, 16.005], [0.151, 3.97, 15.697], [3.425, 8.884, 17.581], [9.766, 1.142, 13.242], [6.265, 10.172, 15.209], [9.455, 6.577, 12.316], [4.738, 8.944, 12.678], [9.67, 0.438, 16.255], [7.469, 8.887, 17.411], [7.87, 4.672, 16.574], [0.409, 3.974, 18.655], [0.963, 2.024, 18.278]]}, "structure_after_r2SCAN": {"cell_angstrom": [10.5, 10.5, 29.0], "elements": "O O Si Si O O O O O Si O O O Si Si Si O O Si O Si O O Si O Si O Si O O O O O O O Si Si O Si O Si Si Si O O O Si Si O Si O O O O Si O O Si O O O O O O Si O O O O O Si O Hf O O O O Hf Hf Hf O O O O O Hf O Hf O Hf O O O O Hf Hf O O Hf O O O Hf Hf Hf O O O O Hf O O Hf O O Hf Hf O O O O O O O O Hf O Hf O O O O Hf O O O Hf Hf O Hf O O Hf O O Ti O Ti Ti O O O Ti Ti O O Ga O O O O O O O Ga Ti O", "tags": "01011100010100111110101100111011011000000010000101000001101110110101001122121222111121212111222212121112122211222112112212211112111212212221121211111111111111111111111", "positions_angstrom": [[4.548, 9.423, 6.311], [9.881, 3.317, 9.435], [1.286, 8.733, 8.92], [0.1, 1.889, 9.868], [3.546, 9.787, 14.988], [3.644, 0.627, 10.464], [8.358, 1.677, 8.481], [8.595, 7.397, 7.774], [8.01, 4.345, 7.586], [4.427, 6.835, 10.209], [7.079, 8.586, 5.821], [9.462, 0.933, 10.562], [4.397, 6.359, 8.698], [4.321, 5.8, 7.201], [5.951, 8.892, 11.699], [3.846, 10.22, 13.451], [8.788, 8.276, 10.25], [9.157, 9.334, 12.627], [9.65, 5.37, 11.419], [0.946, 1.65, 8.463], [9.365, 7.188, 9.192], [2.76, 8.645, 8.232], [5.97, 1.434, 9.708], [4.665, 4.384, 11.747], [8.089, 6.135, 5.595], [7.242, 4.876, 6.242], [7.016, 7.757, 12.214], [4.413, 1.874, 9.785], [6.864, 10.208, 11.554], [6.336, 0.711, 5.339], [5.178, 8.257, 10.393], [2.876, 6.77, 10.726], [6.229, 2.314, 7.378], [6.034, 2.629, 15.176], [3.23, 4.787, 12.416], [0.662, 1.818, 6.852], [0.393, 9.435, 6.245], [3.767, 2.085, 8.313], [6.037, 2.273, 5.781], [2.039, 2.406, 6.276], [8.977, 3.139, 8.05], [6.831, 1.205, 8.379], [2.176, 0.351, 11.073], [0.237, 0.528, 5.946], [6.647, 10.227, 7.758], [4.456, 2.57, 5.64], [3.451, 2.866, 6.895], [8.578, 8.034, 11.862], [1.895, 8.942, 5.803], [2.143, 5.88, 11.88], [9.952, 2.892, 6.767], [6.951, 3.549, 5.269], [3.434, 4.455, 7.178], [9.718, 8.455, 5.652], [8.378, 7.651, 6.187], [4.353, 3.2, 10.692], [1.317, 1.732, 10.951], [3.227, 8.516, 6.658], [-0.053, 6.061, 15.028], [7.306, 1.708, 13.291], [2.429, 10.503, 12.661], [3.613, 6.975, 6.331], [5.817, 4.028, 12.818], [5.247, 5.693, 11.006], [6.135, 9.835, 6.26], [9.117, 5.753, 9.918], [0.512, 7.299, 9.096], [8.745, 4.186, 12.086], [0.296, 9.447, 7.858], [5.799, 5.492, 6.635], [6.081, 1.255, 14.3], [1.455, 9.61, 10.288], [1.223, 0.68, 22.278], [5.057, 9.434, 21.799], [6.833, 7.631, 20.221], [-0.146, 0.684, 23.751], [0.524, 9.061, 17.292], [9.06, 2.429, 23.378], [1.222, 7.68, 22.277], [9.06, 9.428, 23.381], [1.766, 0.752, 16.437], [3.575, 0.902, 20.134], [9.302, 4.123, 17.054], [0.817, 9.292, 14.742], [5.103, 7.683, 23.757], [4.042, 6.133, 16.514], [7.914, 0.679, 23.806], [3.271, 5.661, 20.05], [2.334, 2.43, 21.994], [8.401, 6.348, 19.679], [1.388, 4.649, 17.196], [0.953, 2.867, 15.205], [-0.145, 7.683, 23.751], [7.914, 4.18, 23.805], [3.807, 9.428, 23.382], [6.471, 7.68, 22.283], [6.54, 2.558, 18.103], [-0.193, 5.936, 21.794], [5.531, 9.362, 16.817], [7.582, 2.43, 21.995], [1.273, 10.12, 19.484], [7.944, 4.649, 14.776], [4.908, 2.279, 19.613], [1.222, 4.18, 22.277], [3.414, 9.559, 19.755], [7.914, 7.679, 23.808], [5.103, 0.682, 23.756], [7.583, 5.931, 21.994], [8.915, 0.768, 19.161], [0.052, 0.603, 18.016], [7.585, 9.429, 21.995], [5.103, 4.182, 23.757], [3.806, 5.929, 23.383], [5.304, 9.493, 18.954], [5.276, 7.584, 16.128], [3.807, 2.429, 23.384], [2.259, 2.772, 16.87], [6.493, 3.835, 20.257], [-0.192, 9.434, 21.794], [5.056, 5.935, 21.8], [2.386, 7.336, 15.806], [-0.146, 4.181, 23.749], [2.662, 4.181, 23.805], [1.831, 6.949, 13.053], [2.138, 7.658, 20.17], [7.922, 2.556, 19.619], [3.974, 3.986, 19.494], [6.472, 0.679, 22.284], [1.51, 4.562, 20.095], [4.072, 2.041, 17.602], [9.097, 4.209, 19.684], [2.662, 0.68, 23.806], [0.5, 8.195, 19.028], [-0.193, 2.435, 21.792], [2.336, 9.43, 21.991], [6.575, 0.922, 20.201], [9.059, 5.93, 23.379], [6.471, 4.18, 22.283], [5.056, 2.435, 21.799], [0.279, 0.862, 14.793], [9.135, 8.333, 19.615], [2.661, 7.68, 23.804], [7.345, 9.523, 19.427], [2.334, 5.93, 21.993], [0.767, 5.123, 11.448], [8.581, 0.5, 12.099], [5.882, 4.955, 16.742], [5.341, 3.205, 16.718], [1.006, 7.407, 14.562], [3.715, 6.498, 18.356], [-0.104, 6.261, 18.81], [4.682, 1.117, 13.472], [2.223, 9.371, 16.238], [7.508, 3.692, 13.362], [7.78, 6.305, 17.918], [3.673, 4.083, 16.115], [0.072, 4.422, 15.764], [3.305, 9.3, 17.673], [9.771, 1.341, 13.22], [6.217, 10.513, 15.289], [9.43, 6.73, 12.31], [4.731, 9.068, 12.767], [9.596, 0.84, 16.266], [7.356, 9.322, 17.522], [7.768, 5.091, 16.587], [0.25, 4.42, 18.726], [0.811, 2.447, 18.326]]}, "run_times": ["melt and quench of 2 cells with the learned potential PET-MAD, 64 runs (167 atoms): 2,525 to 5,817 s each on 4 vCPUs (AMD EPYC, Intel Xeon).", "r²SCAN relaxation, 128 runs (167 atoms): 104 to 1,191 s each on 16 vCPUs (AMD EPYC, Intel Xeon).", "HSE06 single point, 4 runs (167 atoms): 773 to 1,158 s each on 16 vCPUs (Intel Xeon)."]}